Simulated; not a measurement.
{"formula": "La2Fe2C3", "space_group": "C2/m", "property": "magnetic ground state among collinear orders", "method": {"name": "r²SCAN", "program": "dft", "known_error": "On metals of V to Ni other than oxides and halides in our tests, it told rightly whether a magnet has a net moment or is an antiferromagnet in 82 of 96, made strong magnets' net moments 14% too large on average, and gave moments to 13 of 22 that have no magnetic order. Its competing phases and elements may have used any of our builds. Put on one zero, their energies agreed within 0.13 meV per atom in nine of ten, but about one magnetic run in fifty ended in another state."}, "notes": ["The moments are spins alone, and a site's is that within a sphere whose radius is about 0.4 of its atom's shortest bond.", "A label such as C2 counts that element's sites, in the structure's order.", "r²SCAN puts the magnetic metals Cr, Fe and Co too low in energy beside many of their compounds, so one that has been made can seem unstable, most of all where that element is among its competing phases.", "Plain r²SCAN's moments in the antiferromagnetic metals that we tested were about right where the measured ones are large, but 1 to 2 μB too high where those are about 2 μB or less. Plain r²SCAN also gives moments, small or large, to many metals that have no magnetic order."], "caution": "Some of these results are doubtful; see the notes after them.", "values": {"magnetic_order": "antiferromagnetic", "kind_of_order_is_decided_in_this_method": true, "net_moment_μB_per_formula_unit": 0.0, "site_moments_μB": {"Fe": [1.72, -1.72], "C2": [0.03, -0.03]}, "list_of_orders": [{"order": "the ground state's order (spins opposed in all of the Fe–Fe pairs at 2.59 Å, all at 3.70 Å and all at 5.07 Å)", "energy_meV_per_magnetic_atom": -172}, {"order": "spins opposed in all of the Fe–Fe pairs at 2.59 Å, all at 3.70 Å and none at 5.07 Å", "energy_meV_per_magnetic_atom": -163}, {"order": "spins opposed in half of the Fe–Fe pairs at 2.59 Å, all at 3.70 Å and all at 5.07 Å", "energy_meV_per_magnetic_atom": -147}, {"order": "spins opposed in half of the Fe–Fe pairs at 2.59 Å, all at 3.70 Å and none at 5.07 Å", "energy_meV_per_magnetic_atom": -129}, {"order": "no moments", "energy_meV_per_magnetic_atom": 0}]}, "structure": {"cell": {"a": 10.187, "b": 3.622, "c": 5.823, "beta": 104.5}, "sites": [["La", "4i", 0.3955, 0, 0.6875], ["Fe", "4i", 0.1614, 0, 0.9094], ["C", "2a", 0, 0, 0], ["C", "4i", 0.3021, 0, 0.2035]], "relaxed_in": "r²SCAN", "starting_structure": "a calculated one from the Alexandria database"}, "ground_state": {"method": "r²SCAN", "program": "dft", "energy_above_hull_meV_per_atom": 119}, "notes_on_the_results": {"notes": ["By their coarse meshes of k-points, the list's energies can be several meV off.", "Spins are opposed in all of the Fe–Fe pairs at 2.59 Å and in none at 3.62 Å. The spins form alternating (100) layers, 1.8 to 3.2 Å apart.", "This is the lowest state found from 27 collinear starts. The list's distances and energies, per Fe, are from rougher runs with fewer k-points, on one structure close to the final one. With the two compared states relaxed and with the full k-points, this state lies 112 meV per Fe below the state without moments. The list leaves out further states, from −86 up."]}}